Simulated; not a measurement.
{"formula": "SrCrNiAs2", "space_group": "I-4m2", "property": "magnetic ground state among collinear orders", "method": {"name": "r²SCAN", "program": "dft", "known_error": "On metals of V to Ni other than oxides and halides in our tests, it told rightly whether a magnet has a net moment or is an antiferromagnet in 82 of 96, made strong magnets' net moments 14% too large on average, and gave moments to 13 of 22 that have no magnetic order. Its competing phases and elements may have used any of our builds. Put on one zero, their energies agreed within 0.13 meV per atom in nine of ten, but about one magnetic run in fifty ended in another state."}, "notes": ["The moments are spins alone, and a site's is that within a sphere whose radius is about 0.4 of its atom's shortest bond.", "The polarisation is averaged over about 0.1 eV.", "In our tests r²SCAN made most magnetic metals' net moments too large, a few by over half. A weak moment can be several times too large, and even a large one may not be real."], "caution": "Some of these results are doubtful; see the notes after them.", "values": {"magnetic_order": "ferrimagnetic", "kind_of_order_is_decided_in_this_method": true, "net_moment_μB_per_formula_unit": 2.0, "magnetisation_T": 0.24, "site_moments_μB": {"Cr": 2.69, "Ni": -0.65, "As": -0.15}, "spin_polarisation_at_fermi_level_percent": 98, "whole_band_gap_of_the_insulating_spin_eV": 0.56, "list_of_orders": [{"order": "parallel spins on Cr with Ni opposed", "energy_meV_per_magnetic_atom": 0}, {"order": "spins opposed in none of the Cr–Cr pairs at 3.94 Å and half at 6.90 Å", "energy_meV_per_magnetic_atom": 7.1}, {"order": "spins opposed in none of the Cr–Cr pairs at 3.94 Å and all at 6.90 Å", "energy_meV_per_magnetic_atom": 21}, {"order": "spins opposed in half of the Cr–Cr pairs at 3.94 Å and half at 6.90 Å", "energy_meV_per_magnetic_atom": 81}, {"order": "spins opposed in all of the Cr–Cr pairs at 3.94 Å and half at 6.90 Å", "energy_meV_per_magnetic_atom": 195}]}, "structure": {"cell": {"a": 3.943, "c": 12.622}, "sites": [["Sr", "2a", 0, 0, 0], ["Cr", "2c", 0, 0.5, 0.25], ["Ni", "2d", 0, 0.5, 0.75], ["As", "4e", 0, 0, 0.3609]], "relaxed_in": "r²SCAN", "starting_structure": "a calculated one from the Alexandria database"}, "ground_state": {"method": "r²SCAN", "program": "dft", "energy_above_hull_meV_per_atom": 0}, "notes_on_the_results": {"notes": ["By their coarse meshes of k-points, the list's energies can be several meV off.", "Spins are opposed in all of the Cr–Ni pairs at 2.79 Å and in none of the Cr–Cr pairs at 3.94 Å.", "This is the lowest state found from seven collinear starts. The list's distances and energies, per Cr or Ni atom, are from rougher runs with fewer k-points, on the structure relaxed from parallel spins. With the two compared states relaxed and with the full k-points, the best other state of short period whose large spins aren't parallel (spins opposed in none of the pairs at 3.94 Å and all at 6.90 Å) lies 19.1 meV per Cr or Ni atom higher. An order that turns over less often, as with two layers up and two down, or unevenly, as with one spin in four, lies closer to parallel spins, at +7.0 meV per Cr or Ni atom with the full k-points, but isn't counted as the best other state. The list leaves out the state without moments, which lies at +431.", "It is a half-metal, with its gap in the minority spin."]}}